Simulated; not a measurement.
{"reaction": "Bi(NEt2)3 → Bi(NEt2)2 + NEt2", "what": "Loss of NEt2 from tris(diethylamido)bismuth as a radical, in the gas", "ligands": {"NEt2": "diethylamido"}, "about": "Each species is calculated as one uncharged molecule in vacuum, in its lowest form found, whatever its form in a real solid, liquid or vapour. Molecules are chosen to fill series, and some have never been made.", "series": ["Loss of NEt2 from M(NEt2)3 as a radical, in the gas", "Loss of X from BiX3 as a radical, in the gas", "Loss of NEt2 from Bi(NEt2)Z2 as a radical, in the gas"], "method": {"program": "The DFT code, in Gaussian basis sets, with all electrons and scalar relativity (X2C).", "structures": "Shapes, conformers and spins were searched with the learned potential OrbMol-v2. The lowest few of each spin were then relaxed in PBE0-D3(BJ), which also gave the harmonic vibrations. That used x2c-TZVPPall on C and H, and the energies' basis on other atoms.", "energies": "Single points on those structures, each with a search for lower electronic states, in x2c-TZVPPall (quadruple zeta from K on) with added diffuse functions, and with no counterpoise correction. Open shells are unrestricted, and so is a singlet where that lowers it. Each species has the spin that is lowest in ωB97M-V, which is the main method. ωB97M(2) is a double hybrid.", "thermal_terms": "An ideal gas at 1 bar, of rigid rotors with PBE0-D3(BJ)'s unscaled harmonic vibrations. The entropy of modes under about 100 cm⁻¹ is damped by Grimme's formula. Only one conformer counts, so entropies and free energies of floppy molecules are rough. All the methods share these terms, and the spin–orbit shift.", "charges_and_bond_orders": "Intrinsic charges and spin populations come from the DFT code's own form of intrinsic atomic orbitals, and bond orders are Wiberg–Mayer indices in similar orbitals.", "spin_orbit_coupling": "Its shift is that of self-consistent two-component PBE0, in a triple-zeta basis with spin–orbit core potentials on heavy atoms. A light degenerate radical has its first-order lowering instead, and a free F, Cl or Br atom has its hydride's shift plus that lowering (an atom's from the DFT code's built-in PBE atom)."}, "check_against_measurements": "This reaction counts as unchecked, as the check had too few cases like it. On 36 measured main-group bond enthalpies (nearly all to H, halogens or alkyls, and none of them to Ga or In), ωB97M-V is off by a mean of 10 kJ/mol (3.1%), and passes the marks that were set beforehand.", "check_of_the_search": "Of 139 random reactions that were searched again, with 2.5 times the effort and other random starts, 0 of 263 species and 2 of 32 saddles came out over 4 kJ/mol lower. The largest fall in a barrier was 41 kJ/mol (13%). The reaction enthalpies moved by a mean of 0.1 kJ/mol (0.04%). That leaves out 1 whose repeat hadn't ended.", "products_less_reactants": {"enthalpy_at_298_K_kJ_per_mol": {"ωB97M-V": 182.3, "PBE0-D3(BJ)": 174.7, "r²SCAN-D4": 163.3, "ωB97M(2)": 194.2}, "agreement": "The 4 values agree on its sign. They span 31 kJ/mol, or 17% of ωB97M-V's.", "its_parts_kJ_per_mol": {"ωB97M-V electronic energy": 204.3, "spin–orbit shift": -10.3, "PBE0-D3(BJ) zero-point energy": -13.9, "heating to 298 K": 2.1}, "PBE0-D3(BJ)_entropy_at_298_K_J_per_mol_K": 214, "ωB97M-V_Gibbs_energy_at_1_bar_kJ_per_mol": {"298 K": 118, "500 K": 75, "700 K": 32}, "D3(BJ)_dispersion's_part_of_PBE0's_value_kJ_per_mol": 33.3}, "the_broken_bond_in_PBE0-D3(BJ)": {"ligand": "NEt2", "distances_Å": {"Bi–N": 2.153}, "bond_order": 0.81, "relaxed_force_constant_N_per_m": 195, "ligand's_intrinsic_charge_e": -0.36, "ligand's_Bader_charge_e": -0.49, "electronic_energy_to_part_the_unrelaxed_fragments_kJ_per_mol": 209, "their_relaxation_afterwards_kJ_per_mol": {"the rest": -4, "the ligand": -10}}, "ceilings_on_the_rate": {"method": "A rough ceiling, as no path was searched: the equilibrium constant, times the rate at which the two products would rejoin if every collision of hard spheres 5 Å across did so, and at most kT/h. A barrier to rejoining, a change of spin or the need to line up makes the real rate lower, perhaps by powers of ten. It's the forward rate alone, in the high-pressure limit, so a small molecule at a reactor's pressure can be far slower, and a surface far faster. The rates aren't checked against measurements, and an error of 10 kJ/mol changes one 8-fold at 300 °C. The methods share their entropies, whose error can be tenfold too, and isn't in the spread.", "200 °C": {"log10_of_the_rate_per_s": {"ωB97M-V": 0.8, "PBE0-D3(BJ)": 1.7, "r²SCAN-D4": 2.9, "ωB97M(2)": -0.5}, "spread_across_methods_in_powers_of_ten": 3.4, "in_ωB97M-V": {"set_by": "the products' parting", "ΔH_kJ_per_mol": 181, "log10_of_the_prefactor_of_exp(−ΔH/RT)_per_s": 20.8}}, "300 °C": {"log10_of_the_rate_per_s": {"ωB97M-V": 4.3, "PBE0-D3(BJ)": 5.0, "r²SCAN-D4": 6.0, "ωB97M(2)": 3.2}, "spread_across_methods_in_powers_of_ten": 2.8, "in_ωB97M-V": {"set_by": "the products' parting", "ΔH_kJ_per_mol": 180, "log10_of_the_prefactor_of_exp(−ΔH/RT)_per_s": 20.7}}, "400 °C": {"log10_of_the_rate_per_s": {"ωB97M-V": 6.7, "PBE0-D3(BJ)": 7.3, "r²SCAN-D4": 8.2, "ωB97M(2)": 5.8}, "spread_across_methods_in_powers_of_ten": 2.4, "in_ωB97M-V": {"set_by": "the products' parting", "ΔH_kJ_per_mol": 179, "log10_of_the_prefactor_of_exp(−ΔH/RT)_per_s": 20.6}}}, "species": [{"species": "Bi(NEt2)3", "name": "tris(diethylamido)bismuth", "formula": "C12H30BiN3", "spin": "singlet", "starts_relaxed": {"by the learned potential": 76, "by DFT, until clearly higher": 2}, "in_PBE0-D3(BJ)": {"bonds_to_the_centre": [{"ligand": "NEt2", "count": 2, "distances_Å": {"Bi–N": 2.141}, "bond_order": 0.81, "relaxed_force_constant_N_per_m": 204, "ligand's_intrinsic_charge_e": -0.36}, {"ligand": "NEt2", "count": 1, "distances_Å": {"Bi–N": 2.153}, "bond_order": 0.81, "relaxed_force_constant_N_per_m": 195, "ligand's_intrinsic_charge_e": -0.36}], "angles_degrees": {"N–Bi–N": [90, 91, 105]}, "centre's_charge_e": {"intrinsic": 1.07, "Bader": 1.46}, "dipole_moment_D": 1.12, "highest_filled_level_eV": -5.49, "orbital_gap_eV": 5.11, "zero_point_energy_kJ_per_mol": 1090.3, "entropy_at_298_K_J_per_mol_K": 671, "strongest_harmonic_infrared_bands_[cm⁻¹,km/mol]": [[1034, 131], [2965, 151], [3006, 126], [3108, 122], [3122, 160]], "atoms_Å": "Bi 0.000 0.000 0.000; C 0.189 4.138 1.573; C -0.517 2.830 1.247; N 0.071 2.137 0.121; C -0.053 2.792 -1.163; C -1.474 2.987 -1.679; H 0.084 4.872 0.772; H 1.255 3.967 1.736; H -0.233 4.580 2.479; H -0.447 2.167 2.113; H -1.590 3.029 1.103; H 0.450 3.767 -1.128; H 0.512 2.207 -1.899; H -2.063 3.616 -1.010; H -1.467 3.465 -2.662; H -1.992 2.028 -1.772; C 3.096 -0.297 2.028; C 1.830 0.469 2.394; N 0.571 -0.168 2.053; C 0.336 -1.465 2.662; C 0.109 -1.373 4.163; H 3.157 -1.259 2.540; H 3.982 0.279 2.302; H 3.142 -0.488 0.952; H 1.841 0.679 3.471; H 1.849 1.444 1.901; H -0.558 -1.892 2.200; H 1.151 -2.179 2.470; H -0.130 -2.358 4.572; H -0.718 -0.697 4.385; H 0.994 -1.007 4.687; C -2.435 -1.282 -1.813; C -2.988 -0.661 -0.547; N -2.021 -0.530 0.520; C -2.596 0.041 1.721; C -3.472 -0.935 2.493; H -3.241 -1.471 -2.523; H -1.941 -2.233 -1.598; H -1.714 -0.631 -2.317; H -3.446 0.314 -0.795; H -3.815 -1.291 -0.197; H -1.781 0.365 2.372; H -3.185 0.943 1.482; H -2.901 -1.823 2.772; H -4.338 -1.261 1.914; H -3.847 -0.468 3.407"}}, {"species": "Bi(NEt2)2", "name": "bis(diethylamido)bismuth", "formula": "C8H20BiN2", "spin": "doublet", "⟨S²⟩_in_ωB97M-V": 0.755, "starts_relaxed": {"by the learned potential": 48, "by DFT, until clearly higher": 2}, "in_PBE0-D3(BJ)": {"bonds_to_the_centre": [{"ligand": "NEt2", "count": 2, "distances_Å": {"Bi–N": 2.118}, "bond_order": 0.93, "relaxed_force_constant_N_per_m": 226, "ligand's_intrinsic_charge_e": -0.31}], "angles_degrees": {"N–Bi–N": [95]}, "centre's_charge_e": {"intrinsic": 0.63, "Bader": 0.94}, "centre's_intrinsic_spin_population": 0.78, "dipole_moment_D": 0.04, "highest_filled_level_eV": -4.52, "orbital_gap_eV": 2.49, "zero_point_energy_kJ_per_mol": 723.9, "entropy_at_298_K_J_per_mol_K": 549, "strongest_harmonic_infrared_bands_[cm⁻¹,km/mol]": [[1226, 123], [2987, 93], [3000, 128], [3042, 151], [3117, 182]], "atoms_Å": "Bi 0.000 0.000 0.000; C -0.429 -3.602 1.916; C -1.196 -2.745 0.919; N -0.345 -2.089 -0.044; C 0.089 -2.882 -1.169; C -0.970 -3.063 -2.249; H -1.111 -4.092 2.615; H 0.267 -2.985 2.488; H 0.148 -4.380 1.412; H -1.948 -3.365 0.408; H -1.762 -1.984 1.462; H 0.426 -3.867 -0.820; H 0.972 -2.411 -1.616; H -1.870 -3.534 -1.849; H -0.598 -3.692 -3.062; H -1.253 -2.094 -2.667; C -2.609 0.691 2.849; C -2.308 1.407 1.539; N -2.005 0.523 0.439; C -3.125 -0.133 -0.191; C -3.849 0.748 -1.199; H -2.859 1.404 3.638; H -3.452 0.005 2.743; H -1.741 0.112 3.171; H -1.462 2.086 1.694; H -3.157 2.052 1.272; H -2.764 -1.033 -0.696; H -3.840 -0.485 0.566; H -4.230 1.659 -0.733; H -4.698 0.219 -1.640; H -3.170 1.041 -2.002"}}, {"species": "NEt2", "name": "diethylaminyl radical", "formula": "C4H10N", "smiles": "CC[N]CC", "spin": "doublet", "⟨S²⟩_in_ωB97M-V": 0.754}], "run_times": ["search over shapes, conformers and spins, with the learned potential OrbMol-v2, 3 runs (15 to 46 atoms): 29 to 876 s each on 4 vCPUs (AMD EPYC).", "PBE0-D3(BJ) relaxations and vibrations, in the DFT code, 2 runs (31 to 46 atoms): 824 to 1,339 s each on 16 vCPUs (AMD EPYC).", "single points in four functionals, with PBE0's charges and bond orders, in the DFT code, 2 runs (31 to 46 atoms): 190 to 483 s each on 16 vCPUs (AMD EPYC).", "PBE0-D3(BJ) relaxations and vibrations, in the DFT code (15 atoms): 48 s on 4 vCPUs (AMD EPYC).", "single points in four functionals, with PBE0's charges and bond orders, in the DFT code (15 atoms): 64 s on 4 vCPUs (AMD EPYC).", "PBE0 single points without and with spin–orbit coupling, in the DFT code, 2 runs (31 to 46 atoms): 42 to 73 s each on 16 vCPUs (AMD EPYC).", "PBE0 single points without and with spin–orbit coupling, in the DFT code (15 atoms): 57 s on 4 vCPUs (AMD EPYC).", "PBE0-D3(BJ) single points of the two unrelaxed fragments, in the DFT code (31 atoms): 17 s on 16 vCPUs (AMD EPYC)."]}